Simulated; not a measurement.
{"series": "Loss of SiMe3 from Hf(SiMe3)Z3 as a radical, in the gas", "what_changes": "the ligand Z, which stays", "about": "These values are gathered from the members' own records, and the series may have further members that aren't given here. A pair of members is compared in the methods that have both. The methods disagree on it if two put it in opposite orders, each by more than any stated margin, and it's otherwise too close to tell if one is within that margin. Signs are counted likewise. A percentage is null where the mean size is within the margin. Agreement between methods doesn't show that they're right.", "quantities": [{"quantity": "the reaction's enthalpy at 298 K, in kJ/mol", "methods_and_checks": ["Single points, in Gaussian bases, on PBE0-D3(BJ) structures, with shared vibrational and spin–orbit terms. CCSD(T) is in a triple-zeta basis, with MP2's correction to quadruple zeta. A member may never have been made. The check that follows covers only the members that are marked as within it. On 30 measured transition metals' bond enthalpies (nearly all to F, Cl or methyl, and none of them to Zr or Hf), ωB97M-V is off by a mean of 18 kJ/mol (4.8%), and passes the marks that were set beforehand."], "members": [{"member": "Hf(SiMe3)4 (Z = SiMe3, trimethylsilyl)", "ωB97M-V": 261.9, "PBE0-D3(BJ)": 253.2, "r²SCAN-D4": 240.7, "ωB97M(2)": 264.7}, {"member": "Hf(SiMe3)Cl3 (Z = Cl)", "ωB97M-V": 259.1, "PBE0-D3(BJ)": 249.9, "r²SCAN-D4": 237.9, "ωB97M(2)": 259.4, "CCSD(T)": 257.9}, {"member": "Hf(SiMe3)(NMe2)3 (Z = NMe2, dimethylamido)", "ωB97M-V": 293.5, "PBE0-D3(BJ)": 275.3, "r²SCAN-D4": 260.5, "ωB97M(2)": 290.7, "CCSD(T)": 288.5}, {"member": "Hf(SiMe3)(OMe)3 (Z = OMe, methoxo)", "ωB97M-V": 270.6, "PBE0-D3(BJ)": 254.7, "r²SCAN-D4": 241.6, "ωB97M(2)": 266.5, "CCSD(T)": 266.8}], "agreement": {"margin": 4.0, "all methods": {"on_each_member's_sign": {"agree": 4, "disagree": 0}, "on_each_pair's_order": {"agree": 3, "disagree": 0, "too_close_to_tell": 3}}, "PBE0-D3(BJ) against ωB97M-V": {"on_each_member's_sign": {"agree": 4, "disagree": 0}, "on_each_pair's_order": {"agree": 4, "disagree": 0, "too_close_to_tell": 2}, "mean_difference": -13.0, "mean_absolute_difference_as_percent_of_the_mean_size": 4.8, "mean_absolute_difference_in_changes_between_members_as_percent_of_their_mean_size": 31.5}, "r²SCAN-D4 against ωB97M-V": {"on_each_member's_sign": {"agree": 4, "disagree": 0}, "on_each_pair's_order": {"agree": 3, "disagree": 0, "too_close_to_tell": 3}, "mean_difference": -26.1, "mean_absolute_difference_as_percent_of_the_mean_size": 9.6, "mean_absolute_difference_in_changes_between_members_as_percent_of_their_mean_size": 38.6}, "ωB97M(2) against ωB97M-V": {"on_each_member's_sign": {"agree": 4, "disagree": 0}, "on_each_pair's_order": {"agree": 4, "disagree": 0, "too_close_to_tell": 2}, "mean_difference": -0.95, "mean_absolute_difference_as_percent_of_the_mean_size": 0.9, "mean_absolute_difference_in_changes_between_members_as_percent_of_their_mean_size": 21.3}, "CCSD(T) against ωB97M-V": {"on_each_member's_sign": {"agree": 3, "disagree": 0}, "on_each_pair's_order": {"agree": 3, "disagree": 0}, "mean_difference": -3.33, "mean_absolute_difference_as_percent_of_the_mean_size": 1.2, "mean_absolute_difference_in_changes_between_members_as_percent_of_their_mean_size": 11.0}}}, {"quantity": "the length of the bond that breaks, in Å", "methods_and_checks": ["Relaxed in PBE0-D3(BJ), in the DFT code. On 33 measured gas-phase bond lengths, PBE0-D3(BJ) is off by a mean of 0.009 Å (0.5%), and passes the marks that were set beforehand."], "members": [{"member": "Hf(SiMe3)4 (Z = SiMe3, trimethylsilyl)", "PBE0-D3(BJ)": 2.742}, {"member": "Hf(SiMe3)Cl3 (Z = Cl)", "PBE0-D3(BJ)": 2.705}, {"member": "Hf(SiMe3)(NMe2)3 (Z = NMe2, dimethylamido)", "PBE0-D3(BJ)": 2.746}, {"member": "Hf(SiMe3)(OMe)3 (Z = OMe, methoxo)", "PBE0-D3(BJ)": 2.746}]}]}